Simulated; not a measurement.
{"formula": "La7Bi", "space_group": "Fm-3m", "property": "orbital make-up of the electronic states", "method": {"name": "r²SCAN, with Löwdin's projections of the states", "program": "our DFT code", "known_error": "In our tests on 61 crystals, our DFT code and VASP agreed within 0.05 eV on a centre and 1 point on a share nine times in ten, but another choice of orbitals often changes a share by 10 to 60% of itself, and typically moves a centre by 0.1 eV, or by 0.3 for an early metal's d and 0.7 for a metal's p."}, "notes": ["Our DFT code projects the states on free atoms' orbitals, made orthogonal by Löwdin's method, and our own script averages over energy, so counts and shares are approximate.", "A shell's centre is the mean energy of the middle 80% of its filled states, over all its element's atoms, and its marks are the means around their 10% and 90% points. Its count includes its share of the bonds, so a formally empty shell has one too.", "Energies are from the Fermi level, and states are counted down to −12 eV, or −17 for La 5d, Bi 6s and Bi 6p. A shell may have gaps between its marks, so its centre is a mean and needn't be a level. Weight in a distant band can pull a mark far out, and the centre too.", "Densities of states are of both spins, and are converged to about 5%, except beside narrow peaks and in dips. Those at the Fermi level are averaged over about 0.1 eV, so beside a steep edge they take in its tail.", "The rest of the states lies in shells that aren't named, such as most elements' outer s, or in no orbital, as between the atoms. Most metals' empty p shells aren't projected on, so their neighbours' counts and shares take in part of that weight.", "The d shell of La is wide enough to take in part of the neighbours' states, so its weight in the filled states and at the Fermi level can be too high.", "The f shell of La is empty in the free atom, so its count is mixed in from other states, and its weight in the filled states and at the Fermi level depends much on the projection.", "These states are calculated without spin–orbit coupling, which would split Bi 6p."], "values": {"filled_shells": {"La 5d": {"electrons_per_atom": 2.3, "centre_eV": -0.98, "lower_mark_eV": -2.5, "upper_mark_eV": -0.2}, "La 4f": {"electrons_per_atom": 0.1, "centre_eV": -0.67, "lower_mark_eV": -1.9, "upper_mark_eV": -0.1}, "Bi 6s": {"electrons_per_atom": 1.6, "centre_eV": -10.76, "lower_mark_eV": -10.9, "upper_mark_eV": -10.7}, "Bi 6p": {"electrons_per_atom": 3.5, "centre_eV": -2.49, "lower_mark_eV": -3.1, "upper_mark_eV": -1.3}}, "states_at_the_fermi_level_per_eV_per_atom": 0.98, "mean_states_per_eV_per_atom_in_ranges_from_the_fermi_level": {"−1.5 to 0 eV": 1.3, "−0.3 to 0 eV": 1.27, "0 to 0.3 eV": 1.26, "0 to 1.5 eV": 1.39}, "shares_at_the_fermi_level_percent": {"La 5d": 81, "La 4f": 9, "Bi 6p": 2, "the rest": 8}, "states_at_the_fermi_level_per_eV_per_atom_of_its_element": {"La 5d": 0.91, "La 4f": 0.096, "Bi 6s": 0.005, "Bi 6p": 0.18}}, "structure": {"cell": {"a": 10.3}, "sites": [["La", "4a", 0, 0, 0], ["La", "24d", 0, 0.25, 0.25], ["Bi", "4b", 0.5, 0.5, 0.5]], "relaxed_in": "r²SCAN", "starting_structure": "a calculated one from the Alexandria database"}, "ground_state": {"method": "r²SCAN", "program": "our DFT code", "energy_above_hull_meV_per_atom": 66, "magnetic_order": "none"}, "notes_on_the_results": {"notes": ["Within 1.5 eV of the Fermi level the density of states, per eV and atom and averaged over about 0.1 eV, is highest (1.68) at −0.40 eV. Within 1.5 eV of the Fermi level it is lowest (0.89) at the lower end of that range."]}, "run_times": {"this_property": ["Our DFT code, r²SCAN single point with density of states (8 atoms, 6×6×6 k-mesh, 11×11×11 k-mesh for the density of states): 41 s on 4 vCPUs (AMD EPYC)."]}}